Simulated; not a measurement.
{"formula": "AuInGeS3", "space_group": "Cmcm", "property": "band gap under pressure", "method": {"name": "r²SCAN, from cells of slightly less and more volume with the shape and atoms relaxed, at 0 K", "program": "dft", "known_error": "In our tests of r²SCAN on nine mostly stiff crystals without moments, the gap's dE/d ln V was on average 1.0 eV from the measured one and its dE/dP 7 meV per GPa, though a soft crystal's error per GPa can be many times that."}, "notes": ["The slopes leave out spin–orbit coupling, which can change them."], "caution": "Some of these results are doubtful; see the notes after them.", "structure": {"cell": {"a": 3.762, "b": 13.667, "c": 10.082}, "sites": [["Au", "4c", 0, 0.3369, 0.25], ["In", "4a", 0, 0, 0], ["Ge", "4c", 0, 0.6808, 0.25], ["S", "4c", 0, 0.0597, 0.25], ["S", "8f", 0, 0.3684, 0.0223]], "relaxed_in": "r²SCAN", "starting_structure": "a calculated one from the Open Quantum Materials Database"}, "values": {"gap_slope_with_pressure_meV_per_GPa": -80.3, "gap_slope_with_log_volume_eV": 3.77, "least_direct_gap_slope_with_log_volume_eV": 3.68, "hydrostatic_bulk_modulus_GPa": 46.9}, "ground_state": {"method": "r²SCAN", "program": "dft", "energy_above_hull_meV_per_atom": 81, "band_gap_eV": 0.91, "band_gap_with_spin_orbit_eV": 0.87, "magnetic_order": "none"}, "notes_on_the_results": {"notes": ["With 2% less and more volume (steps of 0.02 in ln V), and the shape and atoms relaxed, the pressure changes by +1.00 and −0.88 GPa, which is a bulk modulus of 46.9 GPa. Each 1% of volume changes a by 0.24%, b by 0.63% and c by 0.14%.", "The r²SCAN gap changes by −78 meV when squeezed and by +73 meV when stretched, so dE/d ln V is 3.77 eV and dE/dP is −80.3 meV per GPa.", "The least direct gap changes by −77 meV when squeezed and by +70 meV when stretched, so its dE/d ln V is 3.68 eV and its dE/dP is −78.5 meV per GPa.", "Its elastic constants didn't settle whether the structure is mechanically stable, and these results are for it with its symmetry kept.", "The remaining notes are on the crystal's structure and ground state.", "At its size, the gap in r²SCAN is typically 20 to 40% too narrow, by our tests, and can be under half the real one."]}, "run_times": {"this_property": ["r²SCAN relaxation in a fixed cell, 6 runs (12 atoms, 160 k-points): from 11 s (4 steps) to 17 s (5 steps) on 16 vCPUs (AMD EPYC), summing to 78 s.", "r²SCAN single point with band energies, 3 runs (12 atoms, bands at 29 k-points): from 14 s (48 k-points) to 16 s (96 k-points) on 4 vCPUs (AMD EPYC), summing to 45 s.", "Together these used 24 vCPU-minutes."]}}